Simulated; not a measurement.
{"formula": "CaAg2GeSe4", "space_group": "I222", "property": "lattice thermal conductivity", "of": {"temperature_K": 300}, "method": {"name": "harmonic phonons by finite displacements in r²SCAN+rVV10", "program": "Our DFT code for the forces and phonopy 4.13 for the interpolation, with our own scripts for the force constants and sums", "known_error": "In our tests of r²SCAN, 11 of 136 crystals with a measured structure had an imaginary mode, and in 7 crystals whose lowest mode was at 20i to 73i cm⁻¹, VASP's lay within 9 cm⁻¹ of it."}, "notes": ["Wavevectors q are in the reciprocal axes of the conventional cell.", "The remaining notes are on the crystal's structure and ground state.", "r²SCAN+rVV10 puts Cu's and Ag's filled d levels too high, so such a compound's gap is typically 0.6 to 1.1 eV too narrow, and can close."], "caution": "Some of these results are doubtful; see the notes after them.", "structure": {"cell": {"a": 7.121, "b": 7.367, "c": 7.431}, "sites": [["Ag", "4g", 0, 0.2997, 0], ["Ca", "2b", 0.5, 0, 0], ["Ge", "2c", 0, 0, 0.5], ["Se", "8k", 0.191, 0.1847, 0.3157]], "relaxed_in": "r²SCAN+rVV10", "starting_structure": "a calculated one, made by putting other elements into a structure from the Materials Project or the Crystallography Open Database and relaxing it with the learned potential PET-OMat"}, "values": {"conductivity_W_per_m_K": null}, "ground_state": {"method": "r²SCAN+rVV10", "program": "our DFT code", "energy_above_hull_meV_per_atom": 45, "magnetic_order": "none"}, "notes_on_the_results": {"notes": ["No conductivity was calculated, since the Boltzmann equation needs every phonon to be real.", "With so small a gap the electrons are smeared by 0.15 eV, as a metal's are, which can put some of them across it.", "There are imaginary modes at 2 of the 5 wavevectors that were calculated. The lowest calculated mode is 41i cm⁻¹ at the zone-boundary point q = (0, 0, 1). It has 53% of its kinetic energy on Se and 40% on Ca. Ca moves furthest. So the crystal would distort at 0 K, unless zero-point motion prevents it. Heat can make such a structure stable, which harmonic phonons can't show."]}, "run_times": {"this_property": ["Our DFT code, r²SCAN+rVV10 single point, 58 runs: from 19 s (8 atoms, 8×8×8 k-mesh) to 2.1 min (16 atoms, 256 k-points) on 16 vCPUs, summing to 66 min.", "phonopy, phonon spectrum and thermal properties from given force constants (8 atoms): 2 s on 4 vCPUs (AMD EPYC).", "phonopy, phonon density of states from given force constants (8 atoms): 2 s on 4 vCPUs (AMD EPYC).", "Together these used 18 vCPU-hours."]}}